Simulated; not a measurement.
{"material": "Cr(110) on LiAlO₂(100) (γ-LiAlO₂ structure)", "family": "metal films on oxides and halides", "design": {"metal": "Cr(110)", "substrate": "LiAlO2(100)"}, "interface": "Cr(110) on LiAlO₂(100) (γ-LiAlO₂ structure)", "metal_structure": "bcc", "model": "A clean film on a clean face, at 0 K. It is strained to a common cell with at least six of its atoms to a layer, and never to a smaller one or a multiple of that, even where the two lattices match, so it usually meets the face at many different sites. The work of adhesion is the work to part them, or twice the metal's surface energy if that is less. The contact angle follows from it by the Young–Dupré equation.", "method": "r²SCAN+rVV10 with PAW, in our DFT code. The learned potential PET-MAD searched for the face's reconstruction and the film's placing, and DFT relaxed the lowest that it found, with the ceramic's lower half held and the film's outer layers rigid. There is no dipole correction. The search had left different reconstructions on the slab's top and its underside, and the film was laid on each. The first is the top's, and the second is the underside's, copied to the top. The work is counted from the more stable interface, which is the second, to the lower of the two bare slabs and of the two free films. The structures, the distances and the work before the sides relax are that interface's. The ceramic's surface energy is that of a slab with the lower of those two reconstructions on both sides, by r²SCAN+rVV10 in our DFT code, with its own PAW datasets and a smooth cutoff centred on 540 eV. Each material's crystal, the ceramic's surface energy and the metal's were calculated once beforehand, and aren't among this design's timed runs. The crystals are from our DFT code, and a surface energy whose method isn't given above is from our DFT code.", "check_against_measurements": {"summary": "The work of adhesion was compared with published wetting, mostly read at second hand (Harding 1970, Ogino 1973, Li 1992, Gladkikh 2015, and others). Nearly all is of liquid drops, whose works were divided by 0.78, the median ratio of the liquids' measured tensions to the calculated surface energies. On 46 pairs, changes were 0.73 J/m² off, against 0.84 for predicting none, but changes of substrate alone were no better than predicting none, and Fe, Co and Ni on silica came out about 1 J/m² too low. So the least change is supported only for a change of metal. A single contact angle, fitted to all pairs, does better, at 0.60. Pairs that reacted in the laboratory were left out, though some are allowed here, such as Ti on MgO. The angle was not scored, and the height and the barrier are unchecked. Three pairs that were found later, on Y₂O₃ and BaTiO₃, were missed by 0.4 to 0.6 J/m², and leave those figures nearly as they are. Only 16 of the listed crystals were compared, so the rest are unchecked, as are films of Sb, Bi and compounds.", "properties": {"work of adhesion": {"bar": "missed, with an error in a change of 0.73 J/m² where at most 0.45 was allowed, and 73% of signs right where 80% were needed", "least_change_taken_as_resolved": "0.8 J/m²"}}, "failed": {"a work of adhesion's change between two substrates": "an error in a change of 0.68 J/m², against a bar of 0.45 and 0.60 for predicting no change"}}, "warnings": ["This method makes chromium far too magnetic, with 2.4 to 2.8 μB inside test films and a lattice constant of 2.945 Å in our DFT code, and 2.7 μB and 2.950 Å for the crystal in VASP, against a measured 0.62 μB and 2.884 Å (as quoted by Harris-Lee et al. 2021, arXiv:2103.02532). Held nonmagnetic, in cells of other strains, its surface energy was a quarter higher, and its work to part about 0.1 J/m² higher on three oxides and 1.0 higher on one nitride. So its values needn't be real chromium's.", "The pair was screened for reactions by a potential with no spin, which can miss this metal's."], "caution": "Some of these results are doubtful; see the notes after them.", "work_of_adhesion_J_per_m2": 1.21, "work_to_part_J_per_m2": 1.21, "work_to_part_before_sides_relax_J_per_m2": 2.74, "work_to_part_by_PET_MAD_J_per_m2": null, "given_back_as_sides_relax_J_per_m2": {"film": 0.21, "ceramic": 1.31}, "contact_angle_degrees": 128, "metal_surface_energy_J_per_m2": 3.13, "ceramic_surface_energy_mean_of_both_faces_J_per_m2": 1.15, "first_layer_above_highest_ceramic_atom_angstrom": 1.68, "first_layer_to_nearest_ceramic_atom": {"Cr–O": {"least_angstrom": 1.96, "mean_angstrom": 2.72, "film_atoms": 16, "film_atoms_near_the_least": 5, "near_means_within_angstrom": 0.35}, "Cr–Al": {"least_angstrom": 2.53, "mean_angstrom": 3.05, "film_atoms": 16, "film_atoms_near_the_least": 6, "near_means_within_angstrom": 0.35}, "Cr–Li": {"least_angstrom": 2.76, "mean_angstrom": 3.24, "film_atoms": 16, "film_atoms_near_the_least": 8, "near_means_within_angstrom": 0.35}}, "in_the_top_angstrom_of_a_cell_of_the_bare_face": "4 O, 2 Li and 2 Al, for the reconstruction under the film", "area_angstrom2": 96.2, "film_principal_strains": [0.0392, -0.057], "angle_as_laid_between_film_shortest_in_plane_bond_and_face_shortest_repeat_degrees": 0.0, "k_mesh": [5, 2, 1], "electron_barrier_with_HSE06_edges_eV": 2.43, "ceramic_HSE06_gap_on_its_mesh_eV": 6.6, "barrier_range_over_the_middle_atoms_eV": 0.55, "barrier_definition": "The bulk's HSE06 conduction edge, lined up on the electrostatic potential at the slab's middle atoms, less the slab's r²SCAN+rVV10 Fermi level. The range is the span of those atoms' line-ups. That span is between single sites of a thin, relaxed slab, and isn't the mean's error. In 173 test designs the innermost atoms alone moved the mean by at most about 0.25 eV.", "crystals": ["LiAlO₂ is indexed in P41212, with a = 5.143 Å, c = 6.233 Å, as DFT relaxed it. It started from the Crystallography Open Database's entry 4002659, which PET-MAD relaxed first."], "structure_relaxed_by_PET_MAD": {"cell_angstrom": [[5.143, 0.0, 0.0], [0.0, 18.699, 0.0], [0.0, 0.0, 27.658]], "elements": ["O", "O", "O", "Al", "Al", "Al", "Li", "Li", "Li", "O", "O", "O", "O", "O", "O", "Li", "Li", "Li", "Al", "Al", "Al", "O", "O", "O", "O", "O", "O", "Al", "Al", "Al", "Li", "Li", "Li", "O", "O", "O", "O", "O", "O", "Li", "Li", "Li", "Al", "Al", "Al", "O", "O", "O", "O", "O", "O", "Al", "Al", "Al", "Li", "Li", "Li", "O", "O", "O", "O", "O", "O", "Li", "Li", "Li", "Al", "Al", "Al", "O", "O", "O", "O", "O", "O", "Al", "Al", "Al", "Li", "Li", "Li", "O", "O", "O", "O", "O", "O", "Li", "Li", "Li", "Al", "Al", "Al", "O", "O", "O", "Cr", "Cr", "Cr", "Cr", "Cr", "Cr", "Cr", "Cr", "Cr", "Cr", "Cr", "Cr", "Cr", "Cr", "Cr", "Cr", "Cr", "Cr", "Cr", "Cr", "Cr", "Cr", "Cr", "Cr", "Cr", "Cr", "Cr", "Cr", "Cr", "Cr", "Cr", "Cr", "Cr", "Cr", "Cr", "Cr", "Cr", "Cr", "Cr", "Cr", "Cr", "Cr", "Cr", "Cr", "Cr", "Cr", "Cr", "Cr", "Cr", "Cr", "Cr", "Cr", "Cr", "Cr", "Cr", "Cr", "Cr", "Cr", "Cr", "Cr", "Cr", "Cr", "Cr", "Cr"], "positions_angstrom": [[3.556, 4.711, 5.5], [3.556, 10.944, 5.5], [3.556, 17.177, 5.5], [1.791, 1.472, 5.856], [1.791, 7.705, 5.856], [1.791, 13.938, 5.856], [1.772, 4.626, 5.553], [1.772, 10.859, 5.553], [1.772, 17.092, 5.553], [3.462, 1.396, 5.662], [3.462, 7.628, 5.662], [3.462, 13.862, 5.662], [0.86, 0.061, 5.994], [0.86, 6.294, 5.994], [0.86, 12.527, 5.994], [4.214, 3.12, 5.992], [4.214, 9.353, 5.992], [4.214, 15.586, 5.992], [4.23, 18.577, 6.153], [4.23, 6.111, 6.153], [4.23, 12.344, 6.153], [1.057, 2.955, 6.252], [1.057, 9.188, 6.252], [1.057, 15.421, 6.252], [4.117, 6.112, 7.959], [4.117, 12.345, 7.959], [4.117, 18.578, 7.959], [0.855, 3.137, 8.02], [0.855, 9.37, 8.02], [0.855, 15.603, 8.02], [0.889, 18.656, 8.099], [0.889, 6.19, 8.099], [0.889, 12.423, 8.099], [4.273, 3.225, 8.186], [4.273, 9.458, 8.186], [4.273, 15.691, 8.186], [1.718, 4.545, 8.563], [1.718, 10.778, 8.563], [1.718, 17.011, 8.563], [3.53, 1.558, 8.671], [3.53, 7.791, 8.671], [3.53, 14.024, 8.671], [3.472, 4.675, 8.729], [3.472, 10.908, 8.729], [3.472, 17.141, 8.729], [1.504, 1.688, 8.777], [1.504, 7.921, 8.777], [1.504, 14.154, 8.777], [3.641, 4.789, 10.483], [3.644, 11.018, 10.491], [3.63, 17.284, 10.483], [1.697, 1.554, 10.559], [1.69, 7.784, 10.541], [1.669, 14.016, 10.542], [1.659, 4.654, 10.657], [1.647, 10.885, 10.631], [1.629, 17.141, 10.608], [3.45, 1.443, 10.682], [3.441, 7.679, 10.71], [3.418, 13.888, 10.721], [0.866, 0.137, 11.194], [0.863, 6.351, 11.117], [0.866, 12.581, 11.156], [4.214, 3.124, 11.244], [4.24, 9.357, 11.24], [4.161, 15.596, 11.166], [4.247, 0.009, 11.279], [4.253, 6.226, 11.258], [4.254, 12.45, 11.281], [1.166, 2.928, 11.526], [1.106, 9.182, 11.44], [1.054, 15.444, 11.37], [4.036, 6.117, 12.994], [4.037, 12.336, 13.023], [3.97, 18.62, 13.021], [0.882, 3.195, 13.267], [0.955, 9.262, 13.217], [0.752, 15.601, 13.111], [0.821, -0.048, 13.349], [0.866, 6.262, 13.189], [0.933, 12.427, 13.3], [4.25, 3.283, 13.188], [4.355, 9.489, 13.344], [4.14, 15.772, 13.131], [1.67, 4.692, 13.745], [1.844, 10.651, 13.822], [1.622, 17.0, 13.751], [3.478, 1.616, 13.756], [3.442, 7.802, 13.642], [3.312, 14.038, 13.582], [3.467, 4.728, 13.928], [3.577, 10.947, 13.98], [3.401, 17.189, 13.909], [1.62, 2.03, 14.514], [1.571, 7.799, 14.003], [1.34, 14.193, 13.982], [4.299, 7.378, 16.3], [6.138, 4.962, 15.998], [5.397, 12.221, 16.265], [7.119, 10.013, 16.088], [3.518, 14.541, 16.321], [4.723, 19.087, 16.211], [6.762, 16.996, 15.962], [8.061, 21.514, 16.15], [6.56, 7.648, 15.884], [3.748, 4.954, 16.398], [8.005, 12.256, 16.314], [4.717, 9.838, 16.194], [6.288, 14.268, 15.833], [7.238, 19.187, 16.09], [4.043, 16.955, 16.356], [5.56, 21.401, 16.094], [5.77, 8.667, 18.093], [7.625, 6.342, 18.055], [7.061, 13.318, 18.137], [3.824, 10.944, 18.09], [5.203, 15.65, 18.082], [6.406, 20.337, 18.055], [8.286, 18.005, 18.134], [4.554, 22.622, 18.148], [5.182, 6.347, 18.088], [7.026, 22.673, 18.054], [6.402, 10.95, 18.082], [8.278, 8.639, 18.058], [4.532, 13.351, 18.111], [5.797, 17.983, 18.099], [7.64, 15.635, 18.08], [3.817, 20.335, 18.049], [4.161, 7.471, 20.076], [6.089, 5.133, 20.076], [5.446, 12.146, 20.076], [7.375, 9.808, 20.076], [3.518, 14.483, 20.076], [4.804, 19.158, 20.076], [6.732, 16.82, 20.076], [8.018, 21.495, 20.076], [6.732, 7.471, 20.076], [3.518, 5.133, 20.076], [8.018, 12.146, 20.076], [4.804, 9.808, 20.076], [6.089, 14.483, 20.076], [7.375, 19.158, 20.076], [4.161, 16.82, 20.076], [5.446, 21.495, 20.076], [5.768, 8.64, 22.158], [7.696, 6.302, 22.158], [7.053, 13.314, 22.158], [3.839, 10.977, 22.158], [5.125, 15.652, 22.158], [6.41, 20.326, 22.158], [8.339, 17.989, 22.158], [4.482, 22.664, 22.158], [5.125, 6.302, 22.158], [7.053, 22.664, 22.158], [6.411, 10.977, 22.158], [8.339, 8.639, 22.158], [4.482, 13.314, 22.158], [5.768, 17.989, 22.158], [7.696, 15.652, 22.158], [3.839, 20.326, 22.158]]}, "structure_relaxed_by_DFT": {"cell_angstrom": [[5.143, 0.0, 0.0], [0.0, 18.699, 0.0], [0.0, 0.0, 27.658]], "elements": ["O", "O", "O", "Al", "Al", "Al", "Li", "Li", "Li", "O", "O", "O", "O", "O", "O", "Li", "Li", "Li", "Al", "Al", "Al", "O", "O", "O", "O", "O", "O", "Al", "Al", "Al", "Li", "Li", "Li", "O", "O", "O", "O", "O", "O", "Li", "Li", "Li", "Al", "Al", "Al", "O", "O", "O", "O", "O", "O", "Al", "Al", "Al", "Li", "Li", "Li", "O", "O", "O", "O", "O", "O", "Li", "Li", "Li", "Al", "Al", "Al", "O", "O", "O", "O", "O", "O", "Al", "Al", "Al", "Li", "Li", "Li", "O", "O", "O", "O", "O", "O", "Li", "Li", "Li", "Al", "Al", "Al", "O", "O", "O", "Cr", "Cr", "Cr", "Cr", "Cr", "Cr", "Cr", "Cr", "Cr", "Cr", "Cr", "Cr", "Cr", "Cr", "Cr", "Cr", "Cr", "Cr", "Cr", "Cr", "Cr", "Cr", "Cr", "Cr", "Cr", "Cr", "Cr", "Cr", "Cr", "Cr", "Cr", "Cr", "Cr", "Cr", "Cr", "Cr", "Cr", "Cr", "Cr", "Cr", "Cr", "Cr", "Cr", "Cr", "Cr", "Cr", "Cr", "Cr", "Cr", "Cr", "Cr", "Cr", "Cr", "Cr", "Cr", "Cr", "Cr", "Cr", "Cr", "Cr", "Cr", "Cr", "Cr", "Cr"], "positions_angstrom": [[3.556, 4.711, 5.5], [3.556, 10.944, 5.5], [3.556, 17.177, 5.5], [1.791, 1.472, 5.856], [1.791, 7.705, 5.856], [1.791, 13.938, 5.856], [1.772, 4.626, 5.553], [1.772, 10.859, 5.553], [1.772, 17.092, 5.553], [3.462, 1.396, 5.662], [3.462, 7.628, 5.662], [3.462, 13.862, 5.662], [0.86, 0.061, 5.994], [0.86, 6.294, 5.994], [0.86, 12.527, 5.994], [4.214, 3.12, 5.992], [4.214, 9.353, 5.992], [4.214, 15.586, 5.992], [4.23, 18.577, 6.153], [4.23, 6.111, 6.153], [4.23, 12.344, 6.153], [1.057, 2.955, 6.252], [1.057, 9.188, 6.252], [1.057, 15.421, 6.252], [4.117, 6.112, 7.959], [4.117, 12.345, 7.959], [4.117, 18.578, 7.959], [0.855, 3.137, 8.02], [0.855, 9.37, 8.02], [0.855, 15.603, 8.02], [0.889, 18.656, 8.099], [0.889, 6.19, 8.099], [0.889, 12.423, 8.099], [4.273, 3.225, 8.186], [4.273, 9.458, 8.186], [4.273, 15.691, 8.186], [1.718, 4.545, 8.563], [1.718, 10.778, 8.563], [1.718, 17.011, 8.563], [3.53, 1.558, 8.671], [3.53, 7.791, 8.671], [3.53, 14.024, 8.671], [3.472, 4.675, 8.729], [3.472, 10.908, 8.729], [3.472, 17.141, 8.729], [1.504, 1.688, 8.777], [1.504, 7.921, 8.777], [1.504, 14.154, 8.777], [3.64, 4.787, 10.48], [3.648, 11.029, 10.482], [3.636, 17.286, 10.478], [1.705, 1.553, 10.553], [1.697, 7.79, 10.533], [1.687, 14.025, 10.539], [1.662, 4.658, 10.652], [1.658, 10.899, 10.625], [1.642, 17.143, 10.619], [3.46, 1.444, 10.662], [3.449, 7.677, 10.686], [3.44, 13.9, 10.688], [0.877, 0.136, 11.192], [0.871, 6.352, 11.099], [0.886, 12.586, 11.14], [4.216, 3.125, 11.235], [4.244, 9.366, 11.217], [4.189, 15.602, 11.163], [4.255, 0.01, 11.27], [4.259, 6.227, 11.244], [4.27, 12.463, 11.26], [1.171, 2.935, 11.503], [1.115, 9.204, 11.393], [1.081, 15.455, 11.364], [4.049, 6.121, 12.977], [4.049, 12.364, 12.994], [3.975, 18.638, 13.01], [0.88, 3.201, 13.235], [0.955, 9.285, 13.165], [0.794, 15.597, 13.113], [0.82, -0.025, 13.33], [0.879, 6.301, 13.154], [0.953, 12.462, 13.278], [4.249, 3.298, 13.183], [4.353, 9.505, 13.268], [4.18, 15.787, 13.107], [1.64, 4.702, 13.741], [1.836, 10.663, 13.832], [1.65, 17.017, 13.773], [3.448, 1.635, 13.708], [3.435, 7.814, 13.588], [3.326, 14.057, 13.555], [3.446, 4.748, 13.898], [3.597, 10.962, 13.942], [3.437, 17.194, 13.897], [1.595, 2.056, 14.477], [1.573, 7.848, 13.956], [1.393, 14.207, 13.993], [4.146, 7.388, 16.268], [6.194, 5.084, 15.959], [5.358, 12.133, 16.267], [7.205, 9.926, 16.036], [3.55, 14.482, 16.306], [4.659, 19.041, 16.207], [6.677, 16.818, 15.972], [7.994, 21.542, 16.117], [6.7, 7.524, 15.898], [3.603, 5.089, 16.401], [7.995, 12.143, 16.346], [4.636, 9.797, 16.249], [6.146, 14.372, 15.907], [7.24, 19.194, 16.147], [4.118, 16.778, 16.353], [5.414, 21.35, 16.138], [5.732, 8.624, 18.29], [7.646, 6.277, 18.312], [7.008, 13.3, 18.34], [3.764, 10.937, 18.339], [5.131, 15.631, 18.324], [6.36, 20.299, 18.297], [8.253, 17.961, 18.322], [4.486, 22.616, 18.306], [5.152, 6.284, 18.323], [7.021, 22.629, 18.305], [6.346, 10.951, 18.335], [8.251, 8.602, 18.291], [4.48, 13.311, 18.34], [5.734, 17.961, 18.323], [7.63, 15.618, 18.316], [3.783, 20.305, 18.293], [4.123, 7.446, 20.437], [6.051, 5.109, 20.437], [5.408, 12.121, 20.437], [7.337, 9.784, 20.437], [3.48, 14.459, 20.437], [4.766, 19.133, 20.437], [6.694, 16.796, 20.437], [7.98, 21.471, 20.437], [6.694, 7.446, 20.437], [3.48, 5.109, 20.437], [7.98, 12.121, 20.437], [4.766, 9.784, 20.437], [6.051, 14.459, 20.437], [7.337, 19.133, 20.437], [4.123, 16.796, 20.437], [5.408, 21.471, 20.437], [5.73, 8.615, 22.519], [7.658, 6.278, 22.519], [7.016, 13.29, 22.519], [3.801, 10.952, 22.519], [5.087, 15.627, 22.519], [6.373, 20.302, 22.519], [8.301, 17.965, 22.519], [4.444, 22.639, 22.519], [5.087, 6.278, 22.52], [7.016, 22.639, 22.52], [6.373, 10.952, 22.52], [8.301, 8.615, 22.52], [4.444, 13.29, 22.52], [5.73, 17.965, 22.52], [7.658, 15.627, 22.52], [3.801, 20.302, 22.52]]}, "notes_on_the_results": {"warnings": ["The ceramic's top, from which the height is taken, is at its highest O, and 0.75 Å above the bare face's. Of the atoms in its outer 1 Å, 6 of 12 O have risen by 0.17 to 0.75 Å, 4 of 6 Al have risen by 0.15 to 0.58 Å, 1 of 12 O has sunk by 0.14 Å and 3 of 6 Li have sunk by 0.12 to 0.15 Å. The rest have kept their heights within 0.1 Å.", "The film lies on a reconstruction that, when bare, is 0.44 J/m² above the other. The work to part assumes that the face has time to rebuild as it's bared, and would be 1.65 J/m² if it hadn't. A film that is laid cold may stay on the lower reconstruction, where it takes 0.80 J/m² to part.", "The face's reconstructions come from short searches, so the film or the bare face may prefer yet another."], "why_null": "work_to_part_by_PET_MAD_J_per_m2 wasn't calculated for the slabs that give the work to part."}, "run_times": ["search of a film's placings with PET-MAD (160 atoms): 207 s on 16 vCPUs (Intel Xeon).", "r²SCAN+rVV10 relaxation of a slab in our DFT code (160 atoms): 801 s on 60 vCPUs (Intel Xeon).", "r²SCAN+rVV10 relaxation of a slab in our DFT code, 4 runs (64 to 96 atoms): 69 to 548 s each on 16 vCPUs (AMD EPYC, Intel Xeon).", "r²SCAN+rVV10 single point of a bare slab in our DFT code, 2 runs (96 atoms): 56 to 101 s each on 16 vCPUs (Intel Xeon).", "r²SCAN+rVV10 single point of a bare film, with spin, in our DFT code, 2 runs (64 atoms): 103 to 254 s each on 16 vCPUs (AMD EPYC, Intel Xeon).", "r²SCAN+rVV10 single point of a joined cell, with spin, in our DFT code, 2 runs (160 atoms): 169 to 280 s each on 32 vCPUs (Intel Xeon).", "r²SCAN+rVV10 single point of a crystal in our DFT code (16 atoms): 6 s on 16 vCPUs (Intel Xeon).", "HSE06 single point of a crystal in our DFT code (16 atoms): 14 s on 16 vCPUs (Intel Xeon).", "search of a film's placings with PET-MAD (160 atoms): 221 s on 16 vCPUs (AMD EPYC).", "r²SCAN+rVV10 relaxation of a joined cell, with spin, in our DFT code (160 atoms): 899 s on 32 vCPUs (Intel Xeon).", "r²SCAN+rVV10 relaxation of a bare slab in our DFT code, 2 runs (96 atoms): 199 to 923 s each on 16 vCPUs (Intel Xeon).", "r²SCAN+rVV10 relaxation of a bare film, with spin, in our DFT code, 2 runs (64 atoms): 1,020 to 1,949 s each on 16 vCPUs (Intel Xeon)."]}